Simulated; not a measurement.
{"formula": "TiP2S6", "space_group": "Fdd2", "property": "large polarons", "method": {"name": "r²SCAN+rVV10, by Fröhlich's model and Feynman's solution of it, from the band masses, the Born charges and the vibrations at Γ, with the response to a field in r²SCAN", "program": "dft", "known_error": "In our tests on six simple semiconductors and halides, the electrons' coupling lay within 20% of the value that follows from measurements in five (listed by Devreese, arXiv:cond-mat/0004497) and was half of it in CuCl (whose measured phonon we took from memory), and holes, edges of d or f bands and compounds of Pb, Bi or Po weren't tested."}, "notes": ["Masses are in electron masses, at the polar phonons' energy from each band edge, and α is the Fröhlich coupling. The model leaves out short-range forces, which can trap a carrier whatever its α.", "Here k is in the reciprocal vectors of the cell that is given.", "The remaining notes are on the crystal's structure and ground state.", "The gap in r²SCAN+rVV10 is typically 20 to 30% too narrow, by our tests."], "caution": "Some of these results are doubtful; see the notes after them.", "values": {"electron_frohlich_coupling": null, "electron_polaron_binding_meV": null, "electron_polaron_mass_m_e": null, "hole_frohlich_coupling": null, "hole_polaron_binding_meV": null, "hole_polaron_mass_m_e": null, "mean_longitudinal_polar_phonon_meV": 42}, "structure": {"cell": {"a": 7.629, "b": 11.147, "c": 21.025}, "sites": [["Ti", "8a", 0, 0, 0], ["P", "16b", 0.112, 0.0626, 0.1625], ["S", "16b", 0.013, 0.23, 0.1722], ["S", "16b", 0.0182, 0.2178, 0.9879], ["S", "16b", 0.0182, 0.2713, 0.329]], "relaxed_in": "r²SCAN+rVV10", "starting_structure": "a calculated one from the Materials Project"}, "ground_state": {"method": "r²SCAN+rVV10", "program": "dft", "energy_above_hull_meV_per_atom": 0, "magnetic_order": "none"}, "notes_on_the_results": {"notes": ["ε∞ is 5.89 and ε₀ is 10.1, and 1/ε∞ − 1/ε₀, as a mean over directions, is 0.0693. The longitudinal polar modes that screen most lie between 30 and 75 meV.", "Electrons, at Γ: the conductivity mass is 1.9, and α uses ⟨√m⟩² = 3.5. Summed over the polar modes, α is 2.39, and with a mean phonon of 42 meV the length √(ħ/2mω) is 5.1 Å. The polaron is bound by 103 meV, and its mass is 3.1. By direction and band, the masses run from about 1.5 to 16 or more, so one mass stands for them only roughly. So heavy a carrier, with so short a length, may really be a small polaron, which this model doesn't describe. None of these numbers for the electrons counts as a value, since their band is so far from a parabola that the fitted conductivity mass may be far too light, and since in r²SCAN+rVV10 another valley at a point near k = (0.59, 0, 0), or a flat stretch of the band, lies within 0.05 eV of their edge, and the model leaves that out.", "Holes, at a point near k = (0.49, 0.29, 0.01): the conductivity mass is 1.5, and α uses ⟨√m⟩² = 1.6. Summed over the polar modes, α is 1.62, and with a mean phonon of 42 meV the length √(ħ/2mω) is 7.4 Å. The polaron is bound by 70.0 meV, and its mass is 2.1. None of these numbers for the holes counts as a value, since in r²SCAN+rVV10 another valley at a point near k = (0.47, 0.3, 0), or a flat stretch of the band, lies within 0.05 eV of their edge, and the model leaves that out.", "The stiffness against its softest strain is too small, or too uncertain, to tell whether the structure is mechanically stable.", "The remaining notes are on the crystal's structure and ground state.", "The crystal's relaxation began in space group P1 with 18 atoms in the primitive cell, and ended within 0.03 Å of the higher symmetry of space group Fdd2.", "Learned potentials relaxed some other structures of this formula and put them higher, and DFT didn't calculate them, so one may still be lower."]}, "run_times": {"this_property": ["r²SCAN+rVV10 finite-difference Γ-point phonons with their ground state (18 atoms, 48 k-points): 5.1 min on 16 vCPUs (AMD EPYC).", "r²SCAN DFPT permittivity and Born charges with their ground state (18 atoms, 48 k-points, further k-points of its own for the field's response): 30 s on 16 vCPUs (AMD EPYC).", "r²SCAN+rVV10 single point with band energies, 6 runs (18 atoms, 24 k-points): from 4 s (bands at 15 k-points) to 61 s (bands at 393 k-points) on 16 vCPUs, summing to 2.5 min.", "Together these used 2.2 vCPU-hours."]}}